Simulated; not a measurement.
{"series": "Guests put into the same voids of amorphous W₄N, in which only the guest changes", "guest": "Mg", "host": "amorphous W₄N", "what": "One extra Mg atom, put in turn into each cell's roomiest void and the roomiest that lies 4.5 Å or more from that, and the lowest way that was found out of the place in which it comes to rest. That can be the site of a host atom, which it has pushed away. These are single hops, often uphill or with neighbours moving too, and not a path across the film.", "method": "Plane-wave PAW DFT in our DFT code, in neutral cells at the host's own lattice, with a Gaussian smearing of 0.1 eV and no vibrational terms. r²SCAN relaxed the atoms to about 0.025 eV/Å, and ran climbing-image elastic bands to 0.06, at the one k-point (¼, ¼, ¼) and without the program's default test that a top has only one unstable direction. Its energies are single points with a search for lower electronic states, on a shifted 2×2×2 mesh, with a smooth cutoff centred on 510 eV, and are extrapolated to no smearing. PBEsol and RPBE have the same structures, scaled to the host's volume in that functional, with no relaxation or search of their own, so a very low barrier can come out negative. They start from r²SCAN's state, or for a foreign guest from V to Ni afresh, with a moment on it.", "search": "The learned potential PET-MAD-S 1.6 let the guest fall, up to six times, to any lower state that it found within 2 Å or behind a barrier under 0.3 eV. It then pulled it in up to 16 directions until it rested in a well 2 Å or more away, and relaxed up to six of those paths. r²SCAN ran up to four of the lowest. From r²SCAN's start, another learned potential then made bands to up to 32 points around the guest, and r²SCAN ran up to three of the lowest. Where r²SCAN met a lower start, both searches proposed again from there, for up to six rounds in all. r²SCAN's lowest band from the last start that moves the guest 1.8 Å or more is given, with any that ends in a well preferred.", "definitions": "The solution energy is the cell's with the guest, less the host's and that of an atom of the guest's element. Where the host relaxed to a lower state once the guest was taken out, that state is the reference (host_settled_by_eV). The barrier is the path's top over its start, and the top over the element is the sum of those two. Any settling of the glass along the path counts in its top and end. An element's reference is its crystal, relaxed in each functional: hexagonal close-packed Mg. A rate is (kT/h) exp(−barrier/kT), with that prefactor assumed, for a guest that is already at the start. It ignores the hop back, and so is no rate of diffusion. Neighbours lie within 0.45 Å of the sum of the two covalent radii. Charges and volumes are Bader's, and are null where the program warned of unstable basins at or beside the guest, and for Be, whose charges proved erratic. Moments are Hirshfeld's, and in a host that is otherwise no magnet a small one on the cell alone may be an artefact. atoms_near lists those within 3.6 Å of the guest, by their x, y and z from it in Å. band is at the one k-point, and gives each image's distance of the guest from its start in Å, and its energy in eV. Of the other bands, an unfinished one was usually stopped as too high, so its top is no saddle, and one to no well ends under 0.05 eV below its top. band's_warnings are the program's own codes. estimated_change_at_a_relaxed_volume_eV comes from the pressures and the bulk modulus, and isn't included in any value.", "lab_check": "This missed its check. It rests on three loose measurements of Cu's activation energy, with a mark of 25% on average. The last probably includes the energy of solution, and our mean top over the element is 58% under it. We found no value that we could use for amorphous Ta–N, Ta–Si–N, Ti–Si–N, W–N or a carbide. In 32 scored cases in metallic glasses the same barrier was on average 53% off, and too low in all. So these single hops' barriers and rates shouldn't be taken for those of long-range diffusion. No solution energy was checked.", "known_errors": "Sites differ, so in nitrides and carbides a case's mean solution energy has a standard error of about 0.24 eV (34% of its typical size), and its mean barrier one of 0.23 eV (18%). In other hosts those are 0.16 eV (26%) and 0.18 eV (16%). A missed path leaves a barrier too high, and a missed site leaves a solution energy too high and usually its barrier too low. A settling of the glass that no run exposed counts as binding, and leaves a solution energy too low. The later rounds of the search lowered the first round's top by over 0.1 eV in 161 of 791 voids. In 5% of hops the motion across the top is chiefly the host's, so the barrier of the guest's own step may differ. In 15 cases, a search twice as hard from another seed moved 90 solution energies by a mean of 0.24 eV (31% of their mean size): 22 down and 14 up by over 0.1 eV, and at worst by 2.0. It moved 88 barriers by a mean of 0.29 eV (22% of their mean size): 22 down and 24 up by over 0.1 eV, and at worst by 2.5. It moved those 15 cases' mean barriers by a mean of 0.16 eV (12% of their mean size). Going from the one k-point to the mesh moved 1309 barriers of voids and vacancies by a mean of 0.05 eV (5% of their mean size), and a 3×3×3 mesh then moved 16 voids' barriers by a mean of 0.02 eV (1% of their mean size). VASP's r²SCAN, on the same structures, differed from 23 barriers by a mean of 0.005 eV (0.5% of their mean size). The test of a top's order left 13 voids' barriers unchanged, 12 of them in metallic glasses. Three more, in trial cells of nitrides, gave no comparison, as the repeat found a lower start. No larger cell was tried.", "the_host": {"cells": "3 periodic cells with no surface, chosen from four or five for a low energy and no strong Bragg peak, though so small a cell can be partly ordered or demixed. Learned potentials quenched them from the melt (NEP89, under 1 GPa, at about 200 and 600 K/ps; PET-MAD-S 1.6 at about 1000 K/ps), with springs to keep hot anions from pairing. The learned PET-MAD-S 1.6 annealed each briefly and kept whichever of 550 or more local disturbances, swaps of unlike atoms among them, lowered it, and r²SCAN relaxed it to about zero stress. Such a glass can still settle further, and a deposited film can be more porous, less pure or crystalline.", "atoms_in_a_cell": {"N": 20, "W": 80}, "in_r²SCAN_without_spin": {"density_g_cm3": 17.42, "one_cell's_rough_bulk_modulus_GPa": 300, "states_at_the_Fermi_level_per_eV_and_atom": 0.53, "mean_Bader_charges_e": {"N": -1.56, "W": 0.39}}}, "over_the_voids": {"solution_energy_eV": {"count": 6, "mean": {"r²SCAN": 1.3, "PBEsol": 1.28, "RPBE": 1.36}, "r²SCAN's_range": [-1.22, 2.65], "r²SCAN's_standard_error": 0.62, "methods'_agreement_beyond_0.05_eV": {"on_each_member's_sign": {"agree": 5, "disagree": 0, "too_close_to_tell": 1}, "on_each_pair's_order": {"agree": 15, "disagree": 0}}}, "barrier_eV": {"count": 6, "mean": {"r²SCAN": 1.33, "PBEsol": 1.23, "RPBE": 1.16}, "r²SCAN's_range": [0.62], "r²SCAN's_standard_error": 0.19, "methods'_agreement_beyond_0.05_eV": {"on_each_member's_sign": {"agree": 6, "disagree": 0}, "on_each_pair's_order": {"agree": 14, "disagree": 1}}}, "top_over_the_element_eV": {"count": 6, "mean": {"r²SCAN": 2.63, "PBEsol": 2.51, "RPBE": 2.51}, "r²SCAN's_range": [0.25], "r²SCAN's_standard_error": 0.58, "methods'_agreement_beyond_0.05_eV": {"on_each_member's_sign": {"agree": 6, "disagree": 0}, "on_each_pair's_order": {"agree": 14, "disagree": 1}}}}, "voids": [{"cell": 1, "took_the_site_of_a_host_atom": "W", "barrier_eV": {"PBEsol": 1.48, "RPBE": 1.47}, "end_over_start_eV": {"PBEsol": 1.04, "RPBE": 1.0}, "log10_of_the_hop's_rate_per_s": {"100 °C": {"r²SCAN": -8.3, "PBEsol": -7.1, "RPBE": -6.9, "spread": 1.4}, "400 °C": {"r²SCAN": 1.4, "PBEsol": 2.1, "RPBE": 2.2, "spread": 0.8}}, "in_r²SCAN": {"start's_distance_from_the_void_Å": 2.1, "at_the_start": {"neighbours": {"N": {"count": 2, "shortest_Å": 2.07, "mean_Å": 2.19}, "W": {"count": 11, "shortest_Å": 2.68, "mean_Å": 2.92}}, "charge_e": 1.62, "volume_Å³": 4.7, "moment_μB": 0.0}, "host_atoms_displaced_over_1_Å_at_the_start": {"N": 1, "W": 2}, "rise_in_the_cell's_pressure_on_insertion_GPa": 4.18, "estimated_change_at_a_relaxed_volume_eV": {"solution_energy": -0.27, "barrier": 0.06}, "at_the_top": {"neighbours": {"N": {"count": 1, "shortest_Å": 1.99, "mean_Å": 1.99}, "W": {"count": 10, "shortest_Å": 2.57, "mean_Å": 2.86}}, "charge_e": 1.57, "volume_Å³": 4.7, "moment_μB": 0.0}, "moving_most_across_the_top": "N, 4.2 Å from the guest", "at_the_end": {"neighbours": {"N": {"count": 1, "shortest_Å": 2.03, "mean_Å": 2.03}, "W": {"count": 10, "shortest_Å": 2.57, "mean_Å": 2.84}}, "charge_e": 1.57, "volume_Å³": 4.7, "moment_μB": 0.0}, "jump_Å": 2.49, "neighbours_left_behind": 6, "other_atoms_that_moved_over_1_Å": ["N 1.4", "W 1.4", "N 1.3", "W 1.3", "W 1.2", "N 1.2", "W 1.0", "N 1.0", "W 1.0"], "band": [[0.0, 0.0], [0.2, 0.41], [0.5, 0.82], [0.7, 0.86], [1.2, 0.84], [1.2, 1.01], [1.3, 0.81], [1.4, 0.87], [1.7, 1.49], [2.4, 1.53], [2.5, 1.15]], "other_bands'_tops_eV": ["4.43", "4.78", "4.92 (unfinished)"], "moved_with_spin": false, "rise_in_the_cell's_pressure_from_start_to_top_GPa": -0.51}}, {"cell": 1, "solution_energy_eV": {"r²SCAN": 2.25, "PBEsol": 2.31, "RPBE": 2.24}, "barrier_eV": {"r²SCAN": 0.62, "PBEsol": 0.56, "RPBE": 0.43}, "top_over_the_element_eV": {"r²SCAN": 2.87, "PBEsol": 2.87, "RPBE": 2.67}, "end_over_start_eV": {"r²SCAN": -1.13, "PBEsol": -1.22, "RPBE": -1.17}, "log10_of_the_hop's_rate_per_s": {"100 °C": {"r²SCAN": 4.5, "PBEsol": 5.4, "RPBE": 7.0, "spread": 2.5}, "400 °C": {"r²SCAN": 8.5, "PBEsol": 9.0, "RPBE": 9.9, "spread": 1.4}}, "in_r²SCAN": {"start's_distance_from_the_void_Å": 0.8, "at_the_start": {"neighbours": {"N": {"count": 2, "shortest_Å": 2.01, "mean_Å": 2.03}, "W": {"count": 12, "shortest_Å": 2.52, "mean_Å": 2.94}}, "charge_e": 1.6, "volume_Å³": 4.5, "moment_μB": 0.0}, "host_atoms_displaced_over_1_Å_at_the_start": {}, "rise_in_the_cell's_pressure_on_insertion_GPa": 3.79, "estimated_change_at_a_relaxed_volume_eV": {"solution_energy": -0.23, "barrier": -0.06}, "at_the_top": {"neighbours": {"N": {"count": 2, "shortest_Å": 2.05, "mean_Å": 2.07}, "W": {"count": 10, "shortest_Å": 2.53, "mean_Å": 2.93}}, "charge_e": 1.57, "volume_Å³": 5.1, "moment_μB": 0.0}, "moving_most_across_the_top": "W, 3.1 Å from the guest", "at_the_end": {"neighbours": {"N": {"count": 2, "shortest_Å": 2.11, "mean_Å": 2.12}, "W": {"count": 11, "shortest_Å": 2.51, "mean_Å": 2.87}}, "charge_e": 1.58, "volume_Å³": 4.6, "moment_μB": 0.0}, "jump_Å": 2.47, "neighbours_left_behind": 8, "other_atoms_that_moved_over_1_Å": ["W 1.5"], "band": [[0.0, 0.0], [0.0, 0.13], [0.0, 0.18], [0.1, 0.2], [0.3, 0.37], [0.6, 0.69], [1.0, 0.58], [1.6, 0.3], [2.1, -0.51], [2.4, -0.98], [2.5, -1.07]], "other_bands'_tops_eV": ["0.69", "1.05 (unfinished)", "1.89 (unfinished)", "2.19 (unfinished)"], "moved_with_spin": false, "rise_in_the_cell's_pressure_from_start_to_top_GPa": 0.52}}, {"cell": 2, "solution_energy_eV": {"r²SCAN": 2.65, "PBEsol": 2.72, "RPBE": 2.66}, "barrier_eV": {"r²SCAN": 1.38, "PBEsol": 1.34, "RPBE": 1.18}, "top_over_the_element_eV": {"r²SCAN": 4.03, "PBEsol": 4.06, "RPBE": 3.84}, "end_over_start_eV": {"r²SCAN": -0.46, "PBEsol": -0.43, "RPBE": -0.57}, "log10_of_the_hop's_rate_per_s": {"100 °C": {"r²SCAN": -5.7, "PBEsol": -5.2, "RPBE": -3.0, "spread": 2.7}, "400 °C": {"r²SCAN": 2.8, "PBEsol": 3.1, "RPBE": 4.3, "spread": 1.5}}, "host_settled_by_eV": {"r²SCAN": 0.21}, "in_r²SCAN": {"start's_distance_from_the_void_Å": 0.5, "at_the_start": {"neighbours": {"N": {"count": 2, "shortest_Å": 2.17, "mean_Å": 2.25}, "W": {"count": 11, "shortest_Å": 2.48, "mean_Å": 2.84}}, "charge_e": 1.57, "volume_Å³": 4.4, "moment_μB": 0.0}, "host_atoms_displaced_over_1_Å_at_the_start": {"W": 1}, "rise_in_the_cell's_pressure_on_insertion_GPa": 3.23, "estimated_change_at_a_relaxed_volume_eV": {"solution_energy": -0.26, "barrier": -0.11}, "at_the_top": {"neighbours": {"N": {"count": 2, "shortest_Å": 1.99, "mean_Å": 2.22}, "W": {"count": 10, "shortest_Å": 2.53, "mean_Å": 2.85}}, "charge_e": 1.57, "volume_Å³": 4.8, "moment_μB": 0.0}, "moving_most_across_the_top": "W, 3.0 Å from the guest", "at_the_end": {"neighbours": {"N": {"count": 2, "shortest_Å": 2.06, "mean_Å": 2.1}, "W": {"count": 11, "shortest_Å": 2.67, "mean_Å": 2.98}}, "charge_e": 1.62, "volume_Å³": 4.9, "moment_μB": 0.0}, "jump_Å": 2.24, "neighbours_left_behind": 6, "other_atoms_that_moved_over_1_Å": ["W 2.5", "W 1.7"], "band": [[0.0, 0.0], [0.0, 0.1], [0.2, 0.3], [0.2, 0.31], [0.4, 0.79], [0.6, 1.3], [1.1, 1.16], [1.8, 0.46], [2.1, 0.14], [2.2, -0.39], [2.2, -0.55]], "other_bands'_tops_eV": ["1.46", "1.48", "1.47 (unfinished)", "2.30 (unfinished)", "2.59 (unfinished)", "2.85 (unfinished)"], "moved_with_spin": false, "rise_in_the_cell's_pressure_from_start_to_top_GPa": 0.8}}, {"cell": 2, "solution_energy_eV": {"r²SCAN": 1.34, "PBEsol": 1.35, "RPBE": 1.42}, "barrier_eV": {"r²SCAN": 1.0, "PBEsol": 0.91, "RPBE": 0.85}, "top_over_the_element_eV": {"r²SCAN": 2.34, "PBEsol": 2.25, "RPBE": 2.27}, "end_over_start_eV": {"r²SCAN": 0.42, "PBEsol": 0.36, "RPBE": 0.28}, "log10_of_the_hop's_rate_per_s": {"100 °C": {"r²SCAN": -0.7, "PBEsol": 0.6, "RPBE": 1.4, "spread": 2.1}, "400 °C": {"r²SCAN": 5.6, "PBEsol": 6.3, "RPBE": 6.8, "spread": 1.2}}, "host_settled_by_eV": {"r²SCAN": 0.21}, "in_r²SCAN": {"start's_distance_from_the_void_Å": 0.7, "at_the_start": {"neighbours": {"N": {"count": 3, "shortest_Å": 2.01, "mean_Å": 2.21}, "W": {"count": 11, "shortest_Å": 2.61, "mean_Å": 2.92}}, "charge_e": 1.63, "volume_Å³": 4.6, "moment_μB": 0.0}, "host_atoms_displaced_over_1_Å_at_the_start": {"W": 1}, "rise_in_the_cell's_pressure_on_insertion_GPa": 2.92, "estimated_change_at_a_relaxed_volume_eV": {"solution_energy": -0.22, "barrier": -0.06}, "at_the_top": {"neighbours": {"N": {"count": 1, "shortest_Å": 2.0, "mean_Å": 2.0}, "W": {"count": 10, "shortest_Å": 2.41, "mean_Å": 2.95}}, "charge_e": 1.57, "volume_Å³": 5.0, "moment_μB": 0.0}, "moving_most_across_the_top": "the guest", "at_the_end": {"neighbours": {"N": {"count": 1, "shortest_Å": 2.53, "mean_Å": 2.53}, "W": {"count": 8, "shortest_Å": 2.5, "mean_Å": 2.7}}, "charge_e": 1.51, "volume_Å³": 4.9, "moment_μB": 0.0}, "jump_Å": 2.63, "neighbours_left_behind": 9, "other_atoms_that_moved_over_1_Å": ["N 1.1"], "band": [[0.0, 0.0], [0.2, 0.15], [0.8, 0.63], [1.6, 1.04], [2.1, 0.93], [2.4, 0.79], [2.6, 0.41]], "other_bands'_tops_eV": ["2.34", "2.34 (unfinished)", "5.29 (unfinished)"], "moved_with_spin": false, "rise_in_the_cell's_pressure_from_start_to_top_GPa": 0.46}}, {"cell": 3, "doubts": ["Some of these results are doubtful; see the notes after them."], "solution_energy_eV": {"r²SCAN": -1.22, "PBEsol": -1.17, "RPBE": -0.83}, "barrier_eV": {"r²SCAN": 1.47, "PBEsol": 1.24, "RPBE": 1.29}, "top_over_the_element_eV": {"r²SCAN": 0.25, "PBEsol": 0.07, "RPBE": 0.47}, "end_over_start_eV": {"r²SCAN": 0.74, "PBEsol": 0.58, "RPBE": 0.54}, "log10_of_the_hop's_rate_per_s": {"100 °C": {"r²SCAN": -6.9, "PBEsol": -3.9, "RPBE": -4.6, "spread": 3.0}, "400 °C": {"r²SCAN": 2.2, "PBEsol": 3.9, "RPBE": 3.5, "spread": 1.7}}, "host_settled_by_eV": {"r²SCAN": 0.94}, "in_r²SCAN": {"start's_distance_from_the_void_Å": 0.6, "at_the_start": {"neighbours": {"N": {"count": 5, "shortest_Å": 2.06, "mean_Å": 2.16}, "W": {"count": 10, "shortest_Å": 2.85, "mean_Å": 3.07}}, "charge_e": 1.71, "volume_Å³": 4.6, "moment_μB": 0.0}, "host_atoms_displaced_over_1_Å_at_the_start": {"N": 1, "W": 3}, "rise_in_the_cell's_pressure_on_insertion_GPa": 1.35, "estimated_change_at_a_relaxed_volume_eV": {"solution_energy": -0.04, "barrier": -0.03}, "at_the_top": {"neighbours": {"N": {"count": 3, "shortest_Å": 2.11, "mean_Å": 2.18}, "W": {"count": 10, "shortest_Å": 2.78, "mean_Å": 3.11}}, "charge_e": 1.66, "volume_Å³": 5.4, "moment_μB": 0.0}, "moving_most_across_the_top": "W, 4.1 Å from the guest", "at_the_end": {"neighbours": {"N": {"count": 1, "shortest_Å": 2.28, "mean_Å": 2.28}, "W": {"count": 12, "shortest_Å": 2.91, "mean_Å": 3.18}}, "charge_e": 1.62, "volume_Å³": 6.3, "moment_μB": 0.0}, "jump_Å": 2.59, "neighbours_left_behind": 9, "other_atoms_that_moved_over_1_Å": ["W 3.0", "W 2.5"], "band": [[0.0, 0.0], [0.4, 0.2], [1.0, 0.59], [1.3, 1.12], [1.4], [1.5, 1.56], [1.6, 1.03], [2.1, 1.14], [2.4, 1.51], [2.5, 1.35], [2.6, 0.96]], "other_bands'_tops_eV": ["2.28 (unfinished)", "3.83 (unfinished)", "4.19 (unfinished)"], "moved_with_spin": false, "rise_in_the_cell's_pressure_from_start_to_top_GPa": 0.51}, "notes_on_the_results": {"doubts": ["The motion across the top is chiefly that of other atoms, so the barrier of the hopping atom's own step may differ.", "The host settled by 0.9 eV around this guest, so its cell is no longer quite the one that other guests met."]}}, {"cell": 3, "barrier_eV": {"PBEsol": 1.84, "RPBE": 1.72}, "end_over_start_eV": {"PBEsol": 1.51, "RPBE": 1.44}, "log10_of_the_hop's_rate_per_s": {"100 °C": {"r²SCAN": -13.2, "PBEsol": -12.0, "RPBE": -10.4, "spread": 2.8}, "400 °C": {"r²SCAN": -1.3, "PBEsol": -0.6, "RPBE": 0.2, "spread": 1.5}}, "in_r²SCAN": {"start's_distance_from_the_void_Å": 0.8, "at_the_start": {"neighbours": {"N": {"count": 1, "shortest_Å": 2.04, "mean_Å": 2.04}, "W": {"count": 10, "shortest_Å": 2.59, "mean_Å": 2.79}}, "charge_e": 1.58, "volume_Å³": 4.5, "moment_μB": 0.0, "atoms_near": "N 1.38 -0.04 1.51; N 2.45 -0.42 -0.68; W -2.07 -1.43 0.62; W 1.63 -1.92 0.73; W -0.77 0.87 -2.38; W -0.78 2.57 -0.06; W 1.80 1.77 -1.11; W -1.59 0.87 2.14; W -0.60 -2.26 -1.55; W 1.08 1.94 1.75; W 1.49 -1.05 -2.34; W -2.95 0.89 -0.66; W 3.34 0.36 0.96; W -0.75 -1.78 2.95"}, "host_atoms_displaced_over_1_Å_at_the_start": {"N": 1}, "rise_in_the_cell's_pressure_on_insertion_GPa": 2.13, "estimated_change_at_a_relaxed_volume_eV": {"solution_energy": -0.07, "barrier": -0.07}, "at_the_top": {"neighbours": {"N": {"count": 1, "shortest_Å": 1.94, "mean_Å": 1.94}, "W": {"count": 11, "shortest_Å": 2.55, "mean_Å": 3.07}}, "charge_e": 1.59, "volume_Å³": 5.3, "moment_μB": 0.0}, "moving_most_across_the_top": "the guest", "at_the_end": {"neighbours": {"N": {"count": 1, "shortest_Å": 2.0, "mean_Å": 2.0}, "W": {"count": 10, "shortest_Å": 2.51, "mean_Å": 2.86}}, "charge_e": 1.59, "volume_Å³": 4.8, "moment_μB": 0.0}, "jump_Å": 2.52, "neighbours_left_behind": 6, "other_atoms_that_moved_over_1_Å": ["W 2.3"], "band": [[0.0, 0.0], [0.0, 0.07], [0.2, 0.2], [0.3, 1.32], [0.4, 1.76], [0.7, 1.83], [1.2, 1.94], [1.8, 2.03], [2.2, 1.87], [2.5, 1.68]], "other_bands'_tops_eV": ["2.03", "3.38 (unfinished)", "4.25 (unfinished)", "4.37 (unfinished)"], "moved_with_spin": false, "rise_in_the_cell's_pressure_from_start_to_top_GPa": 0.89}}], "run_times": ["a search for paths on the learned potential PET-MAD-S 1.6 (101 atoms): 3,841 s on 16 vCPUs (Intel Xeon).", "r²SCAN relaxations and elastic bands in our DFT code, for a guest in a void, 18 runs (101 atoms): 32 to 135 s each on one H100.", "searches for saddles and their ends with a learned potential, and not DFT, 8 runs (101 atoms): 37 to 123 s each on one shared H100.", "a search for paths on the learned potential PET-MAD-S 1.6, 4 runs (101 atoms): 1,859 to 2,668 s each on 4 vCPUs (AMD EPYC).", "searches for lower electronic states, and single points in r²SCAN, PBEsol and RPBE, in our DFT code, 10 runs (100 to 101 atoms): 29 to 91 s each on one H100.", "r²SCAN relaxation of an element's crystal in our DFT code (2 atoms): 7 s on 8 vCPUs (AMD EPYC).", "PBEsol relaxation of an element's crystal in our DFT code (2 atoms): 6 s on 8 vCPUs (AMD EPYC).", "RPBE relaxation of an element's crystal in our DFT code (2 atoms): 7 s on 8 vCPUs (AMD EPYC).", "searches for lower electronic states, and single points in r²SCAN, PBEsol and RPBE, in our DFT code, 3 runs (100 atoms): 28 to 32 s each on one H200."]}